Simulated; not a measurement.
{"formula": "C3H5ClN2O", "space_group": "P2_1/c", "property": "effective masses", "method": {"name": "r²SCAN+rVV10 without spin–orbit coupling or phonons, as the bare bands' conductivity masses, averaged over each edge's carriers at 300 K", "program": "The DFT code and BoltzTraP2 26.3.1"}, "notes": ["A carrier's mass is the harmonic mean over directions.", "The distance to the next band is the least at one k-point, among the states within 0.1 eV of the edge.", "Coordinates of k are in the reciprocal axes of the conventional cell.", "The remaining notes are on the crystal's structure and ground state.", "In a crystal of molecules, the gap in r²SCAN+rVV10 was typically 35 to 45% narrower than by G₀W₀ in our tests."], "caution": "Some of these results are doubtful; see the notes after them.", "structure": {"cell": {"a": 4.178, "b": 10.614, "c": 11.509, "beta": 108.26}, "sites": [["C", "4e", 0.1194, 0.0765, 0.2067], ["C", "4e", 0.2203, 0.5523, 0.8673], ["C", "4e", 0.3637, 0.6022, 0.7863], ["H", "4e", 0.0515, 0.2054, 0.4055], ["H", "4e", 0.0174, 0.1523, 0.1438], ["H", "4e", 0.2112, 0.5838, 0.9551], ["H", "4e", 0.3713, 0.5374, 0.6133], ["H", "4e", 0.5001, 0.6885, 0.7893], ["O", "4e", 0.1119, 0.6354, 0.1366], ["N", "4e", 0.0719, 0.0581, 0.3147], ["N", "4e", 0.2998, 0.5208, 0.6895], ["Cl", "4e", 0.3987, 0.1788, 0.9805]], "relaxed_in": "r²SCAN+rVV10", "starting_structure": "a measured one from the Crystallography Open Database"}, "values": {"electron_mass_mₑ": 2.4, "electron_masses_by_direction_mₑ": {"along b": 1.6, "at 5° from the normal to the ab plane": 2.5, "at 5° from a": 4.6}, "electron_density_of_states_mass_mₑ": 2.3, "effective_density_of_conduction_states_at_300_K_per_cm3": 8.8e+19, "conduction_bottom_at": "zone-boundary point k = (0.5, 0, 0)", "distance_to_the_next_conduction_band_eV": 0.07, "hole_mass_mₑ": 4.7, "hole_masses_by_direction_mₑ": {"at 5° from a": 2.2, "at 5° from the normal to the ab plane": 6.3, "along b": 42}, "hole_density_of_states_mass_mₑ": 7.0, "effective_density_of_valence_states_at_300_K_per_cm3": 4.7e+20, "valence_top_at": "Γ", "distance_to_the_next_valence_band_eV": 0.0}, "ground_state": {"method": "r²SCAN+rVV10", "program": "dft", "energy_above_hull_meV_per_atom": 346, "magnetic_order": "none"}, "notes_on_the_results": {"on_the_method": {"known_error": "We have no test on crystals of molecules or on bands as narrow as its holes', whose masses depend strongly on the functional, and whose real carriers often hop as small polarons."}}, "run_times": {"this_property": ["r²SCAN+rVV10 single point with band energies, 6 runs (48 atoms, 24 k-points): from 13 s (bands at 254 k-points) to 40 s (bands at 320 k-points) on 16 vCPUs, summing to 2.5 min.", "BoltzTraP2, band interpolation and Boltzmann transport (48 atoms, 18 bands, 536 irreducible k-points): 23 s on 4 vCPUs (AMD EPYC).", "Together these used 41 vCPU-minutes."]}}